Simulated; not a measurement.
{"formula": "Y2Sc2CSb2", "space_group": "I4/mmm", "property": "Mössbauer parameters", "of": {"nucleus": "121Sb"}, "method": {"name": "r²SCAN", "program": "dft", "known_error": "In our tests its isomer shifts missed 16 measured ones by 0.5 mm/s on average, and its quadrupole couplings missed 83 measured ones of various elements, three of them Sb's, by 10% in the median."}, "notes": ["The parameters are for atoms at rest. Velocities are for the γ ray of 37.13 keV. The coupling is eQVzz, for the ground level's tabulated quadrupole moment Q of −543 mb (Stone, IAEA, INDC(NDS)-0833, 2021).", "The hyperfine field rests on the calculated magnetic order, leaves out its orbital and dipolar parts, and isn't given as a value. At Sb in Pd₂MnSb it was 15% too large (Phys. Rev. C 13, OSTI 7362589).", "The isomer shift is against InSb, from the density at the nucleus by a straight line that is fitted to the measured shifts of 16 sites. In our tests that line put InSb itself at +0.47 mm/s, and not at zero. How well it ranks similar crystals hasn't been tested.", "Spin–orbit coupling is left out, which can move the gradients at and beside Sb. In our tests it moved some heavy elements' by next to nothing, and Bi's in Bi₂Se₃ by over half.", "The gradients are those of the magnetic state, whose order, uneven filling of the orbitals or slight distortion can give a site a gradient or an asymmetry that the structure's symmetry forbids."], "caution": "Some of these results are doubtful; see the notes after them.", "values": {"sites": {"Sb": {"isomer_shift_mm_per_s": 1.92, "quadrupole_coupling_mm_per_s": 0.13, "Vzz_1e21_V_per_m2": -0.29, "asymmetry": 0, "Vzz_axis": "along c (towards a neighbouring Y)", "contact_hyperfine_field_T": null}}}, "structure": {"cell": {"a": 4.486, "c": 15.729}, "sites": [["Y", "4e", 0, 0, 0.161], ["Sc", "4c", 0, 0.5, 0], ["C", "2a", 0, 0, 0], ["Sb", "4e", 0, 0, 0.3622]], "relaxed_in": "r²SCAN", "starting_structure": "a calculated one from the Alexandria database"}, "ground_state": {"method": "r²SCAN", "program": "dft", "energy_above_hull_meV_per_atom": 0, "magnetic_order": "ferromagnetic"}, "notes_on_the_results": {"notes": ["At Sb, a coarser mesh of k-points changes the quadrupole coupling by 0.02 mm/s.", "At Sb the calculation gives a contact hyperfine field of −8.9 T, counted as positive along the crystal's net spin moment.", "By Löwdin's projections, Sb's valence shell holds 1.52 s and 4.01 p electrons, of which the p orbital along the axis of Vzz holds 1.36 electrons, and the two across it 1.33 each on average. These counts move charge from anions to cations, so they compare only between sites with like neighbours, and to about 0.03 electron. In our tests an imbalance of under 0.2 electron followed the gradient poorly. In a few test crystals an s electron was worth about −19 mm/s of shift, and a p electron +1.", "The remaining notes are on the crystal's structure and ground state.", "DFT often gives a metal weak moments that the real one lacks, so this one's may not be real."]}, "run_times": {"this_property": ["r²SCAN single point with electric field gradients, 2 runs (7 atoms, spin-polarised): 28 s (1,200 k-points) and 47 s (2,700 k-points) on 16 vCPUs (AMD EPYC).", "r²SCAN single point (7 atoms, 576 k-points, spin-polarised): 49 s on 4 vCPUs (AMD EPYC).", "Together these used 23 vCPU-minutes."]}}